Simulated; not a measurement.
{"formula": "Cu2ZnSnSe4", "space_group": "I-4", "property": "Seebeck coefficient against doping and temperature", "of": {"carriers": "electrons"}, "method": {"name": "Boltzmann equation at a constant relaxation time, on r²SCAN's bands with spin–orbit coupling", "program": "The DFT code and BoltzTraP2 26.3.1", "known_error": "In our tests on six undoped semimetals at 300 K, it had the wrong sign in four, and missed the measured coefficients by 9 to 177 μV/K. In our tests on 18 doped crystals with gaps under 1 eV in r²SCAN, it missed 76 measured coefficients by 24 μV/K in the median, and nine in ten by under 100."}, "notes": ["BoltzTraP2 interpolated the bands from 213 k-points that symmetry leaves distinct, and misses further points near the edges by about 2 meV.", "The undoped values hang on the gap, and the coefficient above all on the assumption that electrons and holes have the same relaxation time.", "Each mass is that of one parabolic band with as many electrons and the same conductivity or Seebeck coefficient. Those are of the electrons alone, and count the undoped crystal's own among them.", "The values without an axis are for grains of all orientations side by side.", "While one sign of carrier conducts, the coefficient depends on how the relaxation time changes with energy, and not on its length. The second set of values has scattering in proportion to the density of states, which in doped crystals missed measurements by more, nearly always falling short, and sometimes had the wrong sign.", "Doping only moves the Fermi level in the static crystal's bands, which is crude at 10²¹ per cm³. Phonon drag and polarons are left out, and whether the crystal can be so doped or so heated isn't calculated.", "The remaining notes are on the crystal's structure and ground state.", "r²SCAN puts Cu's and Ag's filled d levels too high, so such a compound's gap is typically 0.6 to 1.1 eV too narrow, and can close."], "caution": "Some of these results are doubtful; see the notes after them.", "structure": {"cell": {"a": 5.7, "c": 11.378}, "sites": [["Cu", "2a", 0, 0, 0], ["Cu", "2c", 0, 0.5, 0.25], ["Zn", "2b", 0, 0, 0.5], ["Sn", "2d", 0, 0.5, 0.75], ["Se", "8g", 0.2333, 0.259, 0.1201]], "relaxed_in": "r²SCAN", "starting_structure": "a calculated one from the Materials Project"}, "values": {"net_doping_per_cm3": [1e+18, 1e+19, 1e+20, 1e+21], "seebeck_coefficient_microvolt_per_K": {"300 K": [-97, -56, -60, null], "600 K": [-89, -122, -109, null], "900 K": [-79, -114, -148, null]}, "seebeck_coefficient_with_scattering_by_density_of_states_microvolt_per_K": {"300 K": [-15, 4, 21, null], "600 K": [-22, 5, 55, null], "900 K": [-16, -5, 48, null]}, "seebeck_coefficient_by_axis_microvolt_per_K": {"a": {"300 K": [-99, -57, -64, null], "600 K": [-95, -127, -116, null], "900 K": [-93, -128, -159, null]}, "c": {"300 K": [-94, -53, -52, null], "600 K": [-79, -110, -90, null], "900 K": [-47, -83, -116, null]}}, "conductivity_over_relaxation_time_1e18_per_ohm_m_s": {"300 K": [0.49, 2.2, 10, null], "600 K": [1.1, 2.0, 9.2, null], "900 K": [2.5, 2.8, 8.2, null]}, "conductivity_over_relaxation_time_by_axis_1e18_per_ohm_m_s": {"a": {"300 K": [0.48, 2.3, 11, null], "600 K": [1.1, 2.1, 10, null], "900 K": [2.6, 2.9, 9.0, null]}, "c": {"300 K": [0.51, 2.2, 8.6, null], "600 K": [1.1, 2.0, 7.7, null], "900 K": [2.3, 2.6, 6.5, null]}}, "undoped_seebeck_coefficient_microvolt_per_K": {"300 K": -94, "600 K": -78, "900 K": -74}, "undoped_seebeck_coefficient_with_scattering_by_density_of_states_microvolt_per_K": {"300 K": -53, "600 K": -26, "900 K": -17}, "undoped_seebeck_coefficient_by_axis_microvolt_per_K": {"a": {"300 K": -96, "600 K": -83, "900 K": -88}, "c": {"300 K": -90, "600 K": -68, "900 K": -42}}, "undoped_conductivity_over_relaxation_time_1e18_per_ohm_m_s": {"300 K": 0.28, "600 K": 1.1, "900 K": 2.4}, "undoped_conductivity_over_relaxation_time_by_axis_1e18_per_ohm_m_s": {"a": {"300 K": 0.27, "600 K": 1.1, "900 K": 2.5}, "c": {"300 K": 0.29, "600 K": 1.1, "900 K": 2.3}}, "undoped_carriers_of_each_sign_per_cm3": {"300 K": 4.8e+17, "600 K": 3.7e+18, "900 K": 1.5e+19}, "fermi_level_above_the_conduction_band_bottom_eV": {"300 K": [0.09, 0.24, 0.43, null], "600 K": [0.13, 0.21, 0.4, null], "900 K": [0.17, 0.19, 0.36, null]}, "conductivity_mass_in_electron_masses": {"300 K": [0.064, 0.13, 0.28, null], "600 K": [0.12, 0.15, 0.31, null], "900 K": [0.22, 0.23, 0.35, null]}, "seebeck_mass_in_electron_masses": {"300 K": [0.04, 0.088, 0.44, null], "600 K": [0.083, 0.12, 0.43, null], "900 K": [0.21, 0.23, 0.45, null]}, "highest_power_factor_over_relaxation_time_1e10_W_per_m_K2_s": {"300 K": 3.8, "600 K": 12, "900 K": 23}, "doping_at_that_power_factor_per_cm3": {"300 K": 1e+20, "600 K": 2e+20, "900 K": 3e+20}, "seebeck_coefficient_at_that_power_factor_microvolt_per_K": {"300 K": -54, "600 K": -85, "900 K": -112}, "with_a_coefficient_of_at_least_100_microvolt_per_K": {"highest_power_factor_over_relaxation_time_1e10_W_per_m_K2_s": {"300 K": 0.44, "600 K": 12}, "doping_at_that_power_factor_per_cm3": {"300 K": 8e+17, "600 K": 1e+20}, "seebeck_coefficient_at_that_power_factor_microvolt_per_K": {"300 K": -100, "600 K": -100}}, "gap_of_these_bands_eV": 0.04}, "ground_state": {"method": "r²SCAN", "program": "dft", "energy_above_hull_meV_per_atom": 6, "magnetic_order": "none"}, "notes_on_the_results": {"notes": ["The undoped crystal's own electrons and holes change the coefficient by 10 μV/K or more up to 10¹⁸ per cm³ at 300 K, up to 10¹⁹ at 600 K and up to 10¹⁹ at 900 K, and the second set's often at heavier doping and lower temperature too. Those values hang on the gap, and on giving electrons and holes the same relaxation time. r²SCAN usually makes a gap too narrow. HSE06 gives these bands a gap of 0.75 eV.", "The bands have a gap of 0.04 eV, against a gap of 0.08 eV without spin–orbit coupling. A narrow gap or an overlap can change much with the method, and these results with it.", "Within 0.3 eV of their bottom, the conduction bands have minima at Γ (one valley).", "A null Seebeck coefficient at one doping is where the Fermi level would lie over 0.5 eV beyond the gap, which wasn't calculated.", "The highest power factor is sought among the dopings of 10¹⁷ to 10²¹ per cm³ that give the coefficient the carriers' own sign, and leave the Fermi level within 0.5 eV of the gap. At 600 and 900 K it is still rising at one of those limits. At 300 and 600 K its coefficient is under 100 μV/K in size, so the carriers' own conduction of heat would leave a poor thermoelectric."]}, "run_times": {"this_property": ["r²SCAN+SOC single point with band energies, 4 runs (8 atoms, 300 k-points): from 59 s (bands at 3 k-points) to 3.5 min (bands at 131 k-points) on 16 vCPUs (AMD EPYC), summing to 8.9 min.", "BoltzTraP2, band interpolation and Boltzmann transport (8 atoms, 10 bands, 213 irreducible k-points): 13 s on 4 vCPUs (AMD EPYC).", "BoltzTraP2, band interpolation and search for valleys (8 atoms, 10 bands, 213 irreducible k-points): 13 s on 4 vCPUs (AMD EPYC).", "Together these used 2.4 vCPU-hours."]}}